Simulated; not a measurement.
{"formula": "Rb3TlNp2Se6", "space_group": "C2/m", "property": "magnetic ordering temperature, exchange couplings and magnons", "method": {"name": "r²SCAN linear response, with a classical Monte Carlo", "program": "The DFT code and UppASD 6.0.2", "known_error": "Our tests had too few crystals with such spins to give its error."}, "notes": ["These values belong to the calculated collinear order, which may well not be the real one, and another order would have others.", "The spins are turned slightly, with all the electrons free to relax, and the energy is mapped on E = −Σ J e·e over pairs of unit vectors, so a positive J favours parallel spins.", "The response is on a k-mesh of 80 points, with 132 empty bands and a smearing of 0.05 eV.", "The Curie–Weiss temperature is much rougher than an ordering temperature, and can have the wrong sign where couplings compete.", "With the same couplings, quantum spins S would have mean-field and Curie–Weiss temperatures (S + 1)/S times as large as these classical ones.", "The remaining notes are on the crystal's structure and ground state.", "A partly filled 5f shell has several states in r²SCAN, and a calculation can end in one that is up to 0.1 eV per atom above the lowest, with another gap and another ranking of the magnetic orders.", "The ground state's moments on neptunium are the spins alone, without the orbital moments that spin–orbit coupling brings. The real moments on neptunium, and their order, may be quite different, or they may vanish.", "r²SCAN puts the filled 5f levels of neptunium too high and the empty ones too low, so the real gap may be much wider than r²SCAN's.", "With spin–orbit coupling a gap in r²SCAN+rVV10 is usually too narrow, so it needn't be nearer the real one than the gap without.", "r²SCAN+rVV10 can choose the wrong magnetic order, or give one to a crystal that really has none."], "caution": "Some of these results are doubtful; see the notes after them.", "values": {"neel_temperature_K": null}, "structure": {"cell": {"a": 19.808, "b": 4.304, "c": 9.43, "beta": 105.35}, "sites": [["Rb", "2a", 0, 0, 0], ["Rb", "4i", 0.3491, 0, 0.6604], ["Tl", "2c", 0, 0, 0.5], ["Np", "4i", 0.33, 0, 0.1649], ["Se", "4i", 0.174, 0, 0.6384], ["Se", "4i", 0.1787, 0, 0.052], ["Se", "4i", 0.4702, 0, 0.2409]], "relaxed_in": "r²SCAN+rVV10", "starting_structure": "a calculated one from the Alexandria database"}, "ground_state": {"method": "r²SCAN+rVV10", "program": "dft", "energy_above_hull_meV_per_atom": 16, "magnetic_order": "antiferromagnetic"}, "notes_on_the_results": {"notes": ["Because of the f moments of Np, none of the figures below is given as a value.", "In this calculation it is an insulator. Its spins are Np 3.01 μB, with what they induce around them. Spin–orbit coupling is left out, and the functional describes the f moments of Np badly, so what follows may be far from the truth.", "The chief couplings in meV, each with the first atom's number of such neighbours and how their spins lie: Np–Np +2.86 (2 at 4.30 Å, parallel), +3.41 (2 at 4.37 Å, opposed), −0.11 (2 at 7.49 Å, opposed), −0.24 (1 at 7.92 Å, opposed), −0.01 (2 at 9.20 Å, opposed).", "All of one atom's couplings add up to: Np −0.84 meV. In such a sum each counts as positive where it favours this order. The model fades them out between 7 and 14 Å, and each sum is of the faded ones, though the chief couplings are given whole. In the model, parallel spins lie 6.3 meV per spin below this order, with the structure held.", "Cooled in UppASD, the model ends in another collinear order, 6.6 meV per spin below this order. In that state the Np–Np pairs at 4.37 Å that are opposed in this order have a mean cosine of +1.00, and the Np–Np pairs at 7.49 Å that are opposed in this order have a mean cosine of +1.00.", "In a classical Monte Carlo (UppASD) the cooled state orders at 13 K, against 48 K in mean field. That state isn't the collinear order that was calculated. Couplings from small turns may not hold so far from the calculated order, so they suggest only that turning some spins would lower it. In one direction its order has next to no stiffness, since its layers or chains are hardly coupled or since couplings cancel, and a lone layer or chain of such spins never quite orders. So the Monte Carlo's figure is only an estimate: the temperature at which the order spreads across the finite sample that was simulated, or across one of its layers. Whether and where the real crystal orders would depend on its anisotropy and on quantum fluctuations, which are left out. The Curie–Weiss temperature is +45 K for these classical spins.", "In our tests this response put near neighbours' couplings up to about 4 meV too far in favour of the order that it started from. With couplings as weak as these, that can decide whether the order is stable, and raise its temperature and its magnons' energies and speeds."]}, "run_times": {"this_property": ["r²SCAN single point (12 atoms, 60 k-points, spin-polarised, light settings): 37 s on 16 vCPUs (AMD EPYC).", "r²SCAN single point with exchange couplings (12 atoms, 80 k-points, spin-polarised): 9.6 min on 32 vCPUs (Intel Xeon).", "UppASD, classical Heisenberg Monte Carlo temperature scan with the model's ground state (2 spins and 61 couplings per cell, supercells of some thousands of spins): 41 s on 16 vCPUs (AMD EPYC).", "Together these used 5.4 vCPU-hours."]}}